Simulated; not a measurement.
{"property": "binding energies and charge levels of a defect pair", "host": "cubic BN", "formula": "BN", "space_group": "F-43m", "defect": "C on a site of B next to a vacancy of N", "symbol": "C_B–v_N", "method": "The defects' values and the gaps are calculated by DFT, and not measured. The main ones are the hybrid HSE06's, with PBE0's and r²SCAN's beside them where those were obtained. The program is the DFT code, a plane-wave PAW code, at 420 eV, with one mean-value k-point in each supercell. In every functional the cell is held at r²SCAN's lattice, and the host's sites and the distances between them are r²SCAN's. At each charge r²SCAN relaxed many starts in the small cell (sites, bonds made or broken, spins and random moves), and the best of those in the main cell. HSE06 then relaxed the best few at the charges that might be stable, with further starts where a carrier might settle on one atom. PBE0, whose gap is wider, relaxed HSE06's lowest states again. Charged cells have Kumagai and Oba's correction (Phys. Rev. B 89, 195205), by our own code, with the static permittivity. Band edges are the perfect crystal's in the same functional, a hybrid's from a coarse mesh plus r²SCAN's change to a fine one, and they aren't shifted to the measured gap. As a check of the size, r²SCAN's lowest structures were relaxed again in the large cell. There is no spin–orbit coupling, dispersion term or vibrational energy. Each run's spin is collinear and fixed. Open shells with no net spin were tried only on dangling bonds in a covalent crystal, or where some moments had turned over by themselves. Holes on separate anions were mostly tried only with parallel spins, so their net spin is undecided.", "known_error": "Against 60 measured levels of pairs, most of them in Si and none a deep one in an oxide, this method's HSE06 missed by 0.09 eV on average and by at most 0.42, so close levels or spins may be in the wrong order, and 14 of the 60 came out metastable or at or beyond a band's edge. Against 18 measured binding energies HSE06 missed by 0.21 eV on average and by at most 0.74, nearly always binding too strongly. Other functionals' values weren't checked against measurements. Levels in wide-gap oxides and nitrides are probably less sure, since they move with the share of exact exchange. The large cell moved about 95% of r²SCAN's levels and bindings by 0.09 eV or less, though it tends to move a layered host's further. Searching 61 defects again, with three times the random moves, found a lower state in HSE06 for 5 of them, by 0.2 to 0.5 eV, and at 7 of 183 stable charges.", "definitions": "The two parts are nearest neighbours of their kinds of site, and an interstitial lies beside its partner or on an atom beside it. A binding energy is the separate parts' energy less the pair's, so it's positive where they attract. At a fixed charge the parts share it in the cheapest way that their counted states allow, which may leave a hole (h⁺) or an electron (e⁻) to the crystal. At a given Fermi level each has its own stable charge, and electrons come and go at that level. A neutral defect is the lowest of its neutral state and its charged ones with their carriers given to the crystal, at the band's edge or self-trapped. Each charge has the lowest sites, shape and spin that were found for it, so a level may join states on unlike sites. Levels are thermodynamic. Stable charges, structures and unlabelled values are HSE06's. A level at or just beyond an edge is of a localised state, and may lie inside the real gap, above all where HSE06's is too narrow. Another functional's values are for the same charges, from its own valence band, and may lie outside its own gap. They're left out where no such state was obtained in it, or its lowest isn't counted. A state isn't counted if a carrier has over 30% of its weight spread on the far half of the atoms, so shallow, hydrogen-like levels are missing, and such a donor or acceptor shows as charged across the gap. Nor is one in which the host breaks down at an extreme charge, by joining its anions with more holes than the parts bring or by further atoms leaving their sites, though most that have a milder charge's shape do count, as do most pairs with v_O at +2. Such states weren't searched in full. A state's energy is its cell's less the perfect cell's, with its electrons exchanged at the valence band's top and no reservoir for its atoms. Its nearest atoms are in Å from its middle. An atom's moment is the spin in its share of the cell, which can be a neighbour's dangling bond's. A small v is a vacancy.", "notes_with_values_in_HSE06_unless_they_name_another_method": ["Some of these results are doubtful; see the notes after them."], "band_gap_eV": {"HSE06": 5.79, "PBE0": 6.56, "r2SCAN": 5.0}, "binding_energies": {"at_fixed_charge": [{"reaction": "C_B(+1) + v_N(+1) → C_B–v_N(+2)", "binding_eV": {"HSE06": -0.09, "PBE0": -0.09, "r2SCAN": 0.02, "r2SCAN_in_the_large_cell": 0.0}}, {"reaction": "C_B(+1) + v_N(0) → C_B–v_N(+1)", "binding_eV": {"HSE06": 2.01, "PBE0": 2.02, "r2SCAN": 2.04, "r2SCAN_in_the_large_cell": 2.03}}, {"reaction": "C_B(+1) + v_N(-1) → C_B–v_N(0)", "binding_eV": {"HSE06": 2.97, "PBE0": 2.97, "r2SCAN": 2.97, "r2SCAN_in_the_large_cell": 2.92}}, {"reaction": "C_B(-1) + v_N(-1) → C_B–v_N(-2)", "binding_eV": {"HSE06": 3.54, "PBE0": 3.55}}], "by_fermi_level_in_HSE06": [{"fermi_level": "the valence band's top", "reaction": "C_B(+1) + v_N(+3) + 2 e⁻ → C_B–v_N(+2)", "binding_eV": {"HSE06": -1.21}}, {"fermi_level": "mid-gap", "reaction": "C_B(+1) + v_N(+1) + e⁻ → C_B–v_N(+1)", "binding_eV": {"HSE06": 0.26}}, {"fermi_level": "the conduction band's bottom", "reaction": "C_B(-1) + v_N(-1) → C_B–v_N(-2)", "doubt": "Undecided, since in HSE06 it would move by +6.6 eV with the rearranged states that aren't counted.", "binding_eV": {"HSE06": 3.54}}], "between_neutral_defects_in_HSE06": {"binding_eV": {"HSE06": 3.53}, "with_their_carriers_in_the_crystal": []}}, "stable_charges_in_HSE06": [2, 1, 0, -2], "charge_transition_levels": [{"transition": "(+2/+1)", "above_valence_band_eV": {"HSE06": 2.55, "PBE0": 2.93, "r2SCAN": 1.96, "r2SCAN_in_the_large_cell": 1.94}, "below_conduction_band_in_HSE06_eV": 3.24}, {"transition": "(+1/0)", "above_valence_band_eV": {"HSE06": 3.76, "PBE0": 4.14, "r2SCAN": 3.25, "r2SCAN_in_the_large_cell": 3.27}, "below_conduction_band_in_HSE06_eV": 2.03}, {"transition": "(0/-2)", "above_valence_band_eV": {"HSE06": 4.86, "PBE0": 5.24}, "below_conduction_band_in_HSE06_eV": 0.93}], "levels_of_metastable_charges_between": [{"transition": "(0/-1)", "above_valence_band_eV": {"HSE06": 4.91, "r2SCAN": 4.13}, "below_conduction_band_in_HSE06_eV": 0.88}, {"transition": "(-1/-2)", "above_valence_band_eV": {"HSE06": 4.81}, "below_conduction_band_in_HSE06_eV": 0.98}], "levels_at_or_just_beyond_an_edge_in_HSE06": [{"transition": "(+3/+2)", "above_valence_band_eV": {"HSE06": -0.12, "PBE0": 0.26, "r2SCAN": -0.68, "r2SCAN_in_the_large_cell": -0.68}, "below_conduction_band_in_HSE06_eV": 5.91, "below_conduction_band_in_PBE0_eV": 6.3}], "parts_alone": {"C_B": {"stable_charges_in_HSE06": [1, -1], "charge_transition_levels": [{"transition": "(+1/-1)", "above_valence_band_eV": {"HSE06": 5.15, "PBE0": 5.53, "r2SCAN": 4.53, "r2SCAN_in_the_large_cell": 4.52}, "below_conduction_band_in_HSE06_eV": 0.65}], "levels_of_metastable_charges_between": [{"transition": "(+1/0)", "above_valence_band_eV": {"HSE06": 5.28, "PBE0": 5.66, "r2SCAN": 4.53, "r2SCAN_in_the_large_cell": 4.54}, "below_conduction_band_in_HSE06_eV": 0.52}, {"transition": "(0/-1)", "above_valence_band_eV": {"HSE06": 5.02, "PBE0": 5.39, "r2SCAN": 4.52, "r2SCAN_in_the_large_cell": 4.51}, "below_conduction_band_in_HSE06_eV": 0.77}]}, "v_N": {"stable_charges_in_HSE06": [3, 2, 1, 0, -1], "charge_transition_levels": [{"transition": "(+3/+2)", "above_valence_band_eV": {"HSE06": 0.49, "PBE0": 0.87, "r2SCAN": -0.15, "r2SCAN_in_the_large_cell": -0.16}, "below_conduction_band_in_HSE06_eV": 5.31}, {"transition": "(+2/+1)", "above_valence_band_eV": {"HSE06": 0.64, "PBE0": 1.02, "r2SCAN": 0.11, "r2SCAN_in_the_large_cell": 0.1}, "below_conduction_band_in_HSE06_eV": 5.15}, {"transition": "(+1/0)", "above_valence_band_eV": {"HSE06": 4.66, "PBE0": 5.03, "r2SCAN": 3.99, "r2SCAN_in_the_large_cell": 3.98}, "below_conduction_band_in_HSE06_eV": 1.14}, {"transition": "(0/-1)", "above_valence_band_eV": {"HSE06": 4.71, "PBE0": 5.09, "r2SCAN": 4.18, "r2SCAN_in_the_large_cell": 4.16}, "below_conduction_band_in_HSE06_eV": 1.08}], "levels_at_or_just_beyond_an_edge_in_HSE06": [{"transition": "(-1/-3)", "above_valence_band_eV": {"HSE06": 5.92, "PBE0": 6.3, "r2SCAN": 5.24}, "below_conduction_band_in_HSE06_eV": -0.13, "below_conduction_band_in_PBE0_eV": 0.26}]}}, "states": [{"method": "HSE06", "charge": 4, "stable_for_fermi_levels_eV": null, "net_spin_μB": 0, "structure": "One C lies 0.35 Å from a 4-fold site of B, with 3 N at 1.38 Å. A 4-fold site of N is empty, 1.91 Å from the C.", "energy_eV": {"HSE06": 294.9}, "of_which_Kumagai_Oba_correction_eV": 3.505}, {"method": "HSE06", "charge": 3, "stable_for_fermi_levels_eV": null, "net_spin_μB": 1, "structure": "One C lies on a 4-fold site of B, with 3 N at 1.44 Å. A 4-fold site of N is empty, 1.76 Å from the C. Its largest moments, in μB, are 0.53 on C.", "energy_eV": {"HSE06": 294.297}, "of_which_Kumagai_Oba_correction_eV": 1.917}, {"method": "HSE06", "charge": 2, "stable_for_fermi_levels_eV": [0.0, 2.55], "net_spin_μB": 0, "structure": "One C lies on a 4-fold site of B, with 3 N at 1.49 Å. A 4-fold site of N is empty, 1.58 Å from the C.", "energy_eV": {"HSE06": 294.179}, "of_which_Kumagai_Oba_correction_eV": 0.797, "nearest_atoms": ["C -0.46 -0.46 -0.46", "N 0.42 -1.31 -1.31", "N -1.31 0.42 -1.31", "N -1.31 -1.31 0.42", "B 1.48 -0.59 1.48", "B -0.59 1.48 1.48", "B 1.48 1.48 -0.59"]}, {"method": "HSE06", "charge": 1, "stable_for_fermi_levels_eV": [2.55, 3.76], "net_spin_μB": 1, "structure": "One C lies on a 4-fold site of B, with 3 N at 1.47 Å. A 4-fold site of N is empty, 1.72 Å from the C. Its largest moments, in μB, are 0.55 on C.", "energy_eV": {"HSE06": 296.733}, "of_which_Kumagai_Oba_correction_eV": 0.162, "nearest_atoms": ["C -0.50 0.50 0.50", "N -1.30 -0.44 1.30", "N 0.44 1.30 1.30", "N -1.30 1.30 -0.44", "B 1.45 0.40 -1.45", "B 1.45 -1.44 0.40", "B -0.40 -1.45 -1.45"]}, {"method": "HSE06", "charge": 0, "stable_for_fermi_levels_eV": [3.76, 4.86], "net_spin_μB": 0, "structure": "One C lies on a 4-fold site of B, with 3 N at 1.50 to 1.51 Å. A 4-fold site of N is empty, 1.68 Å from the C.", "energy_eV": {"HSE06": 300.493}, "of_which_Kumagai_Oba_correction_eV": 0, "nearest_atoms": ["C 0.49 0.49 -0.49", "N 1.34 -0.41 -1.34", "N -0.41 1.34 -1.34", "N 1.34 1.34 0.41", "B -1.40 0.32 1.40", "B 0.32 -1.40 1.40", "B -1.40 -1.40 -0.32"], "next_state_found": {"method": "HSE06", "higher_by_eV": {"HSE06": 0.04}, "net_spin_μB": 0, "structure": "One C lies on a 4-fold site of B, with 3 N at 1.50 to 1.51 Å. A 4-fold site of N is empty, 1.68 Å from the C."}}, {"method": "HSE06", "charge": -1, "stable_for_fermi_levels_eV": null, "net_spin_μB": 1, "structure": "One C lies 0.65 Å from a 4-fold site of B, with 2 N at 1.48 Å and 1 B at 1.67 Å. A 4-fold site of N is empty, 1.41 Å from the C. Its largest moments, in μB, are 0.62 on C.", "energy_eV": {"HSE06": 305.403}, "of_which_Kumagai_Oba_correction_eV": 0.322}, {"method": "HSE06", "charge": -2, "stable_for_fermi_levels_eV": [4.86, 5.79], "net_spin_μB": 0, "structure": "One B lies 0.83 Å from a 4-fold site of N, with 1 C at 1.57 Å, 1 N at 1.64 Å and 1 B at 1.73 Å. One C lies 0.69 Å from a 4-fold site of B, with 2 N at 1.51 to 1.64 Å and 2 B at 1.57 to 1.78 Å. A 4-fold site of B is empty, 1.01 Å from the B and 2.25 Å from the C. Those two atoms are 1.57 Å apart.", "energy_eV": {"HSE06": 310.214}, "of_which_Kumagai_Oba_correction_eV": 1.158, "nearest_atoms": ["B -0.20 -0.41 -0.09", "C -0.51 1.14 -0.13", "N -0.10 2.00 1.05", "N -0.34 -1.57 1.06", "N 1.62 -1.67 -0.76", "N -1.85 1.90 -0.70", "N 1.66 0.27 1.15", "B -1.08 -0.87 -1.51", "B 0.66 1.27 -1.46"], "next_state_found": {"method": "HSE06", "higher_by_eV": {"HSE06": 0.44}, "net_spin_μB": 0, "structure": "One C lies 0.73 Å from a 4-fold site of B, with 1 B at 1.48 Å and 2 N at 1.48 Å. A 4-fold site of N is empty, 1.49 Å from the C. Of the host's other atoms, these have drawn together: B–B from 2.55 to 1.93 Å. Of the host's other atoms, these have drawn apart: B–N from 1.56 to 2.22 Å."}}], "search": {"charges_tried": [-4, -3, -2, -1, 0, 1, 2, 3, 4, 5, 6], "r2SCAN_relaxations_in_the_small_cell": 530, "r2SCAN_relaxations_in_the_main_cell": 56, "HSE06_relaxations": 14}, "host_crystal": {"lattice": "relaxed in r²SCAN", "primitive_cell_Å": ["1.8048 -1.8048 0.0000", "-1.8048 0.0000 -1.8048", "1.8048 1.8048 0.0000"], "atoms_Å": ["B 0.0000 0.0000 0.0000", "N 0.9024 -0.9024 -0.9024"], "static_permittivity_in_r2SCAN_xx_yy_zz": [6.9, 6.9, 6.9], "supercells": {"small": {"atoms": 96, "nearest_image_Å": 8.8}, "main": {"atoms": 216, "nearest_image_Å": 10.8, "matrix": [[-3, 0, 3], [-3, 0, -3], [-3, -6, -3]], "k_point": [0.23, -0.23, -0.25]}, "large": {"atoms": 512, "nearest_image_Å": 14.4}}}, "notes_on_the_results": {"notes_with_values_in_HSE06_unless_they_name_another_method": ["C_B–v_N(-2) is metastable: in r²SCAN the same atoms are 5.39 eV lower as another defect, which isn't counted and wasn't itself searched. There: One C lies on a 4-fold site of N, with 3 B at 1.55 Å. A 4-fold site of B is empty, 1.67 Å from the C.", "C_B–v_N(-2) has more of the host's atoms off their sites than at +4, so its further carriers may be held by the rearranged host as much as by the defect.", "In HSE06, for Fermi levels from 2.81 to 3.51 eV, the atoms of C_B–v_N are lowest at the charge -1, by up to 1.40 eV, with an atom on or near another's site. That is taken as another defect and isn't counted, so the charges that are given as stable there are only metastable. There: One C lies on a 4-fold site of N, with 3 B at 1.56 Å. A 4-fold site of B is empty, 1.70 Å from the C. Its largest moments, in μB, are 0.63 on N and 0.17 on N.", "In HSE06, for Fermi levels from 3.51 to 5.79 eV, the atoms of C_B–v_N are lowest at the charge -3, by up to 6.64 eV, with an atom on or near another's site. That is taken as another defect and isn't counted, so the charges that are given as stable there are only metastable. There: One C lies on a 4-fold site of N, with 3 B at 1.52 Å. A 4-fold site of B is empty, 1.68 Å from the C. Its largest moments, in μB, are 0.71 on C.", "v_N(-3) is metastable: in r²SCAN the same atoms are 3.29 eV lower as another defect, which isn't counted and wasn't itself searched. There: One B lies on a 4-fold site of N, with 3 B at 1.60 Å. A 4-fold site of B is empty, 1.56 Å from the B.", "v_N(-3) has no site that counts as empty, since an atom has moved to within 1 Å of the vacancy's.", "In r²SCAN, at some Fermi levels, the atoms of v_N are lower as another defect of charge -3, which isn't counted. There: One B lies on a 4-fold site of N, with 3 B at 1.60 Å. A 4-fold site of B is empty, 1.56 Å from the B."]}, "run_times": ["search of many r²SCAN relaxations, four at a time, in the small cell, 16 runs (95 to 96 atoms): 243 to 1,313 s each on 16 vCPUs (AMD EPYC).", "r²SCAN relaxation, in the main cell, 58 runs: 24 to 306 s each on 8 vCPUs (AMD EPYC, Intel Xeon).", "HSE06 band edges, in the primitive cell (2 atoms): 5 s on 32 vCPUs (AMD EPYC).", "r²SCAN band edges, in the primitive cell, 2 runs (2 atoms): 6 to 28 s each on 32 vCPUs (AMD EPYC).", "HSE06 relaxation, in the main cell, 15 runs: 4 to 20 s each on one H100.", "r²SCAN relaxation, in the large cell, 7 runs: 4 to 8 s each on one H100.", "PBE0 relaxation, in the main cell, 7 runs: 4 to 7 s each on one H100.", "PBE0 band edges, in the primitive cell (2 atoms): 5 s on 32 vCPUs (AMD EPYC)."]}